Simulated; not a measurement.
{"formula": "SmAuPb", "space_group": "P6_3/mmc", "property": "orbital make-up of the electronic states", "method": {"name": "r²SCAN, with Löwdin's projections of the states", "program": "our DFT code", "known_error": "In our tests on 61 crystals, our DFT code and VASP agreed within 0.05 eV on a centre and 1 point on a share nine times in ten, but another choice of orbitals often changes a share by 10 to 60% of itself, and typically moves a centre by 0.1 eV, or by 0.3 for an early metal's d and 0.7 for a metal's p."}, "notes": ["Our DFT code projects the states on free atoms' orbitals, made orthogonal by Löwdin's method, and our own script averages over energy, so counts and shares are approximate.", "A shell's centre is the mean energy of the middle 80% of its filled states, over all its element's atoms, and its marks are the means around their 10% and 90% points. Its count includes its share of the bonds, so a formally empty shell has one too.", "Energies are from the Fermi level, and states are counted down to −12 eV, or −17 for Sm 5d, Pb 6s and Pb 6p. A shell may have gaps between its marks, so its centre is a mean and needn't be a level. Weight in a distant band can pull a mark far out, and the centre too.", "Densities of states are of both spins, and are converged to about 5%, except beside narrow peaks and in dips. Those at the Fermi level are averaged over about 0.1 eV, so beside a steep edge they take in its tail.", "The rest of the states lies in shells that aren't named, such as most elements' outer s, or in no orbital, as between the atoms. Most metals' empty p shells aren't projected on, so their neighbours' counts and shares take in part of that weight.", "The d shell of Sm is wide enough to take in part of the neighbours' states, so its weight in the filled states and at the Fermi level can be too high.", "These states are calculated without spin–orbit coupling, which would split Au 5d and Pb 6p.", "The remaining notes are on the crystal's structure and ground state.", "A real form can lie above another if it is made at high pressure or temperature. DFT can also misrank two forms, as r²SCAN puts rutile above anatase, and hcp Co above bcc.", "Sm is calculated as trivalent, with its 4f electrons held in the core, so their moment and levels are left out. Its PAW file is pslibrary's, regenerated with an added f projector that was set by agreement with VASP.", "The ground state's values with spin–orbit coupling are our DFT code's without it, plus the changes that VASP finds in r²SCAN, since our DFT code can't add it with our PAW files that hold 4f electrons in the core."], "values": {"filled_shells": {"Sm 5d": {"electrons_per_atom": 2.1, "centre_eV": -2.38, "lower_mark_eV": -7.1, "upper_mark_eV": -0.3}, "Au 5d": {"electrons_per_atom": 9.6, "centre_eV": -4.93, "lower_mark_eV": -5.7, "upper_mark_eV": -4.0}, "Pb 6s": {"electrons_per_atom": 1.5, "centre_eV": -9.25, "lower_mark_eV": -10.1, "upper_mark_eV": -4.2}, "Pb 6p": {"electrons_per_atom": 3.1, "centre_eV": -2.64, "lower_mark_eV": -5.7, "upper_mark_eV": -0.6}}, "states_at_the_fermi_level_per_eV_per_atom": 0.41, "mean_states_per_eV_per_atom_in_ranges_from_the_fermi_level": {"−1.5 to 0 eV": 0.53, "−0.3 to 0 eV": 0.44, "0 to 0.3 eV": 0.38, "0 to 1.5 eV": 0.47}, "shares_at_the_fermi_level_percent": {"Sm 5d": 61, "Pb 6p": 22, "Au 5d": 8, "Pb 6s": 2, "the rest": 8}, "states_at_the_fermi_level_per_eV_per_atom_of_its_element": {"Sm 5d": 0.74, "Au 5d": 0.1, "Pb 6s": 0.02, "Pb 6p": 0.26}}, "structure": {"cell": {"a": 4.795, "c": 7.696}, "sites": [["Sm", "2a", 0, 0, 0], ["Au", "2c", "1/3", "2/3", 0.25], ["Pb", "2d", "1/3", "2/3", 0.75]], "relaxed_in": "r²SCAN", "starting_structure": "a calculated one from the Materials Project"}, "ground_state": {"method": "r²SCAN", "program": "our DFT code", "energy_above_hull_meV_per_atom": 180, "magnetic_order_without_4f_moments": "none"}, "notes_on_the_results": {"notes": ["Within 1.5 eV of the Fermi level the density of states, per eV and atom and averaged over about 0.1 eV, is highest (0.67) at −0.35 eV. It stays above half of that from −2.43 to −0.08 eV, which reaches beyond those 1.5 eV. Within 1.5 eV of the Fermi level it is lowest (0.31) at −0.05 eV.", "The remaining notes are on the crystal's structure and ground state.", "The crystal lies 180 meV per atom above another structure of this formula, one built by analogy with a form of GdAuPb, in space group F-43m."]}, "run_times": {"this_property": ["Our DFT code, r²SCAN single point with density of states (6 atoms, 405 k-points, 2,304-point k-mesh for the density of states, spin-polarised): 21 s on 16 vCPUs (AMD EPYC)."]}}